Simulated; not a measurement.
{"film": "amorphous In–Ga–Zn oxide (In:Ga:Zn = 1:3:2)", "defect": "one added H", "method": "Plane-wave PAW DFT in VASP 6.6.1, with the potentials In_d, Ga_d_GW, Zn, O and H, at 450 eV, in a periodic amorphous cell of about 72 metal atoms, made self-consistent at the one k-point (¼, ¼, ¼). Each run begins with a rough one in PBEsol, which in a charged cell gives a BRMIX warning, as it starts from neutral atoms. Every run is a single point at a structure that r²SCAN relaxed in our DFT code, in a cell that a learned potential had quenched. A defect's structure is a minimum from a search about one site. It needn't be the lowest there, nor its charge the stable one. The cell has one defect for about 100 O, and a uniform background cancels any charge. Its O are matched to the perfect film's by the least movement, which also names any vacant site, and a distance from the defect is from the nearest of that site and its H. r²SCAN and LAK are meta-GGAs, and HSE06 is a screened hybrid. A quadrupole coupling, as NMR sees it, is C_Q = eQV_zz/h, where V_zz is the largest principal value in size of the electric field gradient at the nucleus, with the atoms at rest and no spin. η is that tensor's asymmetry, from 0 to 1, and near 1 the sign of C_Q means little. Q is 2.85783 for ²H, −25.58 for ¹⁷O, 772 for ¹¹⁵In, 107 for ⁷¹Ga and 122 for ⁶⁷Zn, in mb (Pyykkö, Mol. Phys. 116, 1328, 2018), the last good to 8%. The cores are frozen, so their polarisation is left out. The atoms described are any H, any hydroxyl's O, the nearest metal to any H on metal and, where electrons are trapped, the nearby metal or pair of metals whose spheres gain most s electrons in r²SCAN. Beside an H, those must also match the metals that hold the electrons in our DFT code. If that leaves no O or no metal, the most changed one is added, which is that within 4 Å whose 1s level the defect moves most, up or down. In, Ga and Zn count as bonded to O within 2.65, 2.35 and 2.5 Å, and to H within 2.45, 2.2 and 2.25, and H to O within 1.3.", "film's_making": "The film is modelled by 8 cubic, periodic and stoichiometric cells of 168 atoms, with no surface and no hydrogen of their own. A learned potential cooled each from a melt, at 10 K/ps from 1,900 to 700 K, at no pressure. r²SCAN relaxed the cells to zero pressure, though a cube keeps a shear stress of about 1 GPa, and aged them: it put a vacancy (neutral, and +2) or a proton at each O, or a hydride beside each metal atom, relaxed, undid that and relaxed again, and kept any form that was over 0.04 eV lower with no O–O or metal–metal bond. A wider search can still find lower ones. A sputtered or ALD film isn't made so, and its structure may differ.", "known_errors": "Against PySCF's r²SCAN with all electrons in 11 small molecules, the gradients at In, Ga and Zn were on average 10 to 12% too small with the usual potentials, and 2 to 4% with semicore ones, which free the next s and p shells. With either they were about 4% too small at O, and 3% too large at H. In four cells of amorphous InGaZnO₄, semicore potentials raised In's by 10%, Ga's by 9% and Zn's by 4%. No value here is corrected for that. In five defects' cells with the usual potentials, a cutoff of 600 eV or four k-points moved an element's in r²SCAN by under 1% on average. No larger cell was tried, and no second code has repeated a film.", "lab_check": "Against seven measured couplings of Zn, Ga and O in crystalline oxides and hydroxides, r²SCAN's median miss was 20%, which misses our bar of 15%, LAK's 20% and HSE06's 18%. r²SCAN's were 20 to 26% too small at three Ga, 43% at the one Zn, and up to 17% too large at three O. With semicore potentials, which we tried afterwards, its median miss was 18%. We found none at In or H, or in a film.", "series": "Quadrupole couplings: added H atoms in amorphous In–Ga–Zn oxide (In:Ga:Zn = 1:3:2)", "cell": {"name": "cell 6, site 100", "atoms_with_no_defect": "In12 Ga36 Zn24 O96", "side_Å": 12.77, "film's_density_g/cm³": 5.48}, "charge": "+1", "hydrogen_is": "a hydroxyl", "atoms_within_4_Å_of_the_defect_or_described_below,_by_their_numbers_in_this_cell,_xyz_in_Å": "H 168: 0.00 0.00 0.00; O 100: 0.38 0.77 0.49; O 103: -1.21 -1.38 -0.51; Zn 65: 2.30 0.09 0.93; Zn 52: -1.20 1.46 1.65; In 11: 0.56 2.38 -0.95; In 3: -2.25 0.15 -1.43; O 86: -0.73 1.30 -2.23; O 135: 2.38 -1.19 -0.57; In 7: -1.29 -1.98 1.47; O 113: -2.49 1.70 0.05; O 146: -1.79 -0.15 2.49; O 80: 2.37 1.43 -1.97; O 78: 2.04 -0.49 2.75; Ga 37: 2.63 -0.43 -2.24; Zn 70: -0.05 0.01 -3.52; Zn 62: -1.21 -2.86 -1.96; O 131: -1.44 -1.35 -3.22; O 96: 1.51 2.28 2.61; O 165: 0.05 -2.43 3.04", "nuclei": [{"nucleus": "²H of atom 168", "is": "a hydroxyl's H", "neighbours_(and_how_many_O_each_metal_has)": "nearest O at 0.987 and 1.90 Å; its O has Zn at 2.08 Å (4 O), Zn at 2.08 Å (4 O), In at 2.17 Å (6 O)", "C_Q_MHz": {"r²SCAN": 0.229, "LAK": 0.227, "HSE06": 0.23}, "η": {"r²SCAN": 0.02, "LAK": 0.02, "HSE06": 0.02}}, {"nucleus": "¹⁷O of atom 100", "is": "a hydroxyl's O", "neighbours_(and_how_many_O_each_metal_has)": "Zn at 2.08 Å (4 O), Zn at 2.08 Å (4 O), In at 2.17 Å (6 O); H at 0.987 Å", "from_the_defect_Å": 0.99, "in_the_perfect_film": "Zn at 1.92 Å (4 O), Zn at 1.93 Å (4 O), In at 2.05 Å (6 O)", "moved_from_there_Å": 0.16, "in_the_perfect_film_in_r²SCAN": {"C_Q_MHz": 4.73, "η": 0.12}, "C_Q_MHz": {"r²SCAN": -5.06, "LAK": -5.38, "HSE06": -5.09}, "η": {"r²SCAN": 0.26, "LAK": 0.23, "HSE06": 0.24}}, {"nucleus": "⁶⁷Zn of atom 52", "is": "the most changed metal within 4 Å", "neighbours": "O at 1.91, 2.01, 2.07 and 2.08 Å; nearest metal Ga at 3.08 Å", "from_the_defect_Å": 2.51, "in_the_perfect_film": "O at 1.92, 1.93, 2.05 and 2.11 Å; nearest metal Ga at 3.11 Å", "moved_from_there_Å": 0.08, "in_the_perfect_film_in_r²SCAN": {"C_Q_MHz": 19.4, "η": 0.47}, "C_Q_MHz": {"r²SCAN": -17.2, "LAK": -17.5, "HSE06": -17.9}, "η": {"r²SCAN": 0.76, "LAK": 0.76, "HSE06": 0.72}}], "other_atoms_within_4_Å": {"columns": "the atom (and its neighbours), its distance from the defect in Å, C_Q in MHz in the perfect film in r²SCAN, the same here in r²SCAN, LAK and HSE06, and η here in r²SCAN", "rows": ["O 103 (In2Zn) 1.90 5.71 3.91 3.56 4.15 0.83", "Zn 65 (4 O) 2.48 13.2 20.6 21.0 21.0 0.50", "In 11 (6 O) 2.62 210 141 -142 -149 0.99", "In 3 (5 O) 2.67 -237 -233 -231 -250 0.38", "O 86 (In2Zn2) 2.68 0.99 -1.28 -1.17 -1.37 0.55", "O 135 (Ga2Zn) 2.73 5.54 5.38 4.98 5.56 0.41", "In 7 (5 O) 2.78 284 216 213 228 0.14", "O 113 (InGa2Zn) 3.02 -1.16 -1.11 -1.03 -1.19 0.35", "O 146 (InGaZn) 3.07 3.95 4.00 3.74 4.15 0.59", "O 80 (In2Ga2) 3.40 -2.98 -2.85 -2.73 -2.91 0.59", "O 78 (Ga2Zn) 3.46 6.03 6.15 5.75 6.36 0.44", "Ga 37 (4 O) 3.47 11.1 11.1 11.0 11.5 0.42", "Zn 70 (4 O) 3.52 35.6 34.9 35.4 35.0 0.15", "Zn 62 (4 O) 3.67 27.8 23.3 23.7 23.4 0.45", "O 131 (In2Zn2) 3.78 4.06 3.57 3.33 3.75 0.54", "O 96 (InGa2) 3.78 4.22 3.11 2.84 3.31 0.92", "O 165 (InGaZn2) 3.89 4.58 4.25 4.04 4.36 0.59"]}, "run_times": ["r²SCAN ground state, with core levels and field gradients, in VASP, 2 runs (168 to 169 atoms): 1,034 to 1,169 s each on 16 vCPUs (AMD EPYC).", "LAK ground state, with core levels and field gradients, in VASP (169 atoms): 856 s on 16 vCPUs (AMD EPYC).", "HSE06 ground state, with core levels and field gradients, in VASP (169 atoms): 3,857 s on 16 vCPUs (AMD EPYC)."]}